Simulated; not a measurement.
{"material": "amorphous Sb₃₈As₂₀Te₄₂", "nominal_atomic_percent": {"As": 20.0, "Sb": 38.0, "Te": 42.0}, "how_its_cells_were_made": "A learned potential (a NEP) cooled 6 melts of about 100 atoms (starting temperature 1200 K) at 0.7 to 6.3 K/ps, under 0.3 GPa, and another, PET-MAD, annealed them. VASP, in r²SCAN+rVV10 without spin, then relaxed each glass's atoms and volume at 0 K. The melts were cooled under a load, which was chosen to bring six trial glasses near their measured densities. So fast a quench leaves more disorder than a real glass has, and the composition may really crystallise or unmix.", "cell": "Number 2 of 6. One cell's values scatter about the glass's.", "atoms_in_the_cell": {"As": 20, "Sb": 38, "Te": 42}, "structure": {"method": "A learned potential's quench, last relaxed in r²SCAN+rVV10 by our DFT code.", "cubic_cell_side_angstrom": 14.891, "positions_angstrom": {"As": [[13.4, 3.97, 10.26], [7.02, 1.21, 6.45], [2.54, 4.3, 1.29], [5.75, 4.4, 11.34], [8.02, 10.18, 9.56], [10.09, 0.09, 4.94], [7.18, 2.49, 4.35], [4.11, 14.32, 10.29], [5.83, 11.31, 2.49], [5.01, 3.53, 3.87], [7.43, 0.91, 9.97], [5.86, 12.7, 10.81], [3.49, 3.23, 11.05], [3.85, 6.94, 11.48], [10.59, 6.94, 14.89], [2.1, 5.21, 11.75], [3.26, 2.95, 5.49], [9.91, 10.23, 7.94], [9.78, 0.31, 2.52], [9.49, 14.54, 10.51]], "Sb": [[2.46, 13.04, 8.49], [2.23, 9.22, 11.54], [1.04, 5.07, 3.35], [0.19, 2.32, 11.51], [3.98, 10.57, 8.21], [2.0, 0.66, 4.82], [0.2, 6.08, 10.0], [2.73, 12.49, 1.47], [11.46, 5.88, 12.54], [9.19, 12.57, 12.38], [11.39, 9.26, 13.84], [10.57, 12.93, 8.47], [3.8, 10.47, 5.3], [9.59, 5.77, 3.03], [13.39, 14.36, 7.6], [6.51, 13.41, 4.0], [8.06, 9.88, 2.82], [11.24, 2.48, 1.71], [0.98, 5.67, 14.41], [5.76, 11.52, 14.7], [11.95, 9.17, 9.39], [14.42, 11.25, 14.03], [0.36, 9.01, 2.54], [7.96, 7.12, 14.27], [9.06, 7.79, 6.77], [7.45, 2.39, 12.22], [7.12, 0.75, 2.25], [11.52, 13.49, 14.0], [2.67, 7.82, 5.64], [12.86, 6.28, 5.3], [5.41, 5.76, 5.35], [1.28, 1.99, 0.97], [11.14, 1.77, 10.96], [8.34, 2.86, 8.21], [5.57, 4.4, 14.03], [4.67, 2.0, 7.52], [12.72, 14.28, 4.74], [13.74, 3.55, 7.63]], "Te": [[7.28, 13.83, 14.16], [0.71, 1.23, 7.87], [1.32, 5.01, 7.69], [13.99, 3.48, 13.96], [12.32, 11.61, 5.53], [2.9, 7.58, 2.79], [3.53, 0.44, 2.36], [6.76, 12.27, 8.37], [1.86, 9.91, 0.06], [6.77, 8.03, 8.76], [14.82, 8.6, 5.55], [0.97, 12.18, 11.42], [8.13, 9.98, 14.22], [12.07, 11.8, 10.6], [11.21, 3.73, 4.41], [13.9, 6.4, 1.84], [10.93, 1.74, 8.01], [6.99, 7.31, 2.08], [10.35, 1.1, 13.98], [8.83, 3.77, 0.99], [11.03, 8.24, 4.43], [4.24, 6.96, 14.06], [1.54, 11.74, 3.94], [3.66, 2.26, 13.48], [0.25, 13.58, 0.58], [4.91, 10.26, 11.49], [1.77, 8.85, 8.83], [12.55, 10.27, 1.37], [5.28, 4.81, 8.02], [8.2, 5.23, 5.51], [11.78, 6.11, 7.88], [13.41, 0.07, 11.23], [2.78, 13.95, 12.54], [9.03, 12.55, 5.13], [10.75, 12.84, 1.76], [13.73, 8.05, 12.79], [7.06, 9.39, 5.46], [4.02, 13.96, 6.28], [10.03, 7.88, 11.01], [14.61, 2.41, 3.33], [8.96, 4.63, 11.34], [14.72, 11.9, 7.16]]}}, "density": {"method": "The volume that VASP's r²SCAN+rVV10 gave after the learned potential's quench.", "known_error": "It was about 4% under the measured density in 32 chalcogenide glasses and films.", "g_per_cm3": 5.78}, "thermal_conductivity": {"method": "Calculated by the harmonic theory of Allen and Feldman, in r²SCAN+rVV10 without spin, by our plane-wave PAW DFT code. That relaxed the cell's atoms again at its volume, to 0.003 eV/Å, and found its force constants by perturbation theory, at 300 eV and Γ. They were interpolated to 4×4×4 wavevectors. The long-ranged forces of the Born charges are left out in this cell, and the levels there are smeared by 0.05 eV. A mode's diffusivity sums its couplings to the others by the heat flux, and we gave that sum's delta function a Gaussian's standard deviation of 0.29 meV, which is four spacings of the lower half of the modes. The modes have Bose–Einstein statistics, and the structure is frozen at every temperature. Anharmonicity, the long free paths of sound waves, any electrons' heat and a film's interfaces are left out.", "known_error": "It usually reads low, and it failed its check on changes. For about 35 chalcogenide glasses and films at room temperature, it gave a median of about 0.75 of the measured value, and 0.6 to 1.15 for eight in ten. Most bulk selenides read about 0.7, as did Ge₂Sb₂Te₅, the best-measured film, while one laboratory's films and two Te-rich glasses mostly read high. It followed the changes among bulk Ge–Ga–Se glasses, but among like tellurides it did worse than assuming none. Other temperatures are unchecked, and many such glasses soften or crystallise below 600 K.", "at_300_k_w_per_m_k": 0.161, "along_x_y_and_z_at_300_k_w_per_m_k": [0.141, 0.179, 0.162], "by_temperature_w_per_m_k": {"100 K": 0.151, "150 K": 0.157, "200 K": 0.159, "250 K": 0.16, "300 K": 0.161, "400 K": 0.161, "500 K": 0.162, "600 K": 0.162}, "notes_on_the_results": {"cautions": ["Its response to a field was very uneven, or off by over 10% by the program's estimate, so it was run again without the field."]}}, "notes_on_the_results": {"remarks": ["3 of the 6 melts showed Bragg peaks at first, and ended amorphous only when cooled again, faster."]}, "run_times": ["r²SCAN+rVV10 relaxation, perturbation theory with a field and Allen–Feldman sums in our DFT code (100 atoms): 3,395 s on 16 vCPUs (AMD EPYC).", "r²SCAN+rVV10 relaxation, perturbation theory and Allen–Feldman sums in our DFT code (100 atoms): 3,131 s on 16 vCPUs (AMD EPYC)."]}